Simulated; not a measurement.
{"formula": "Ir5CuGa6", "space_group": "P2/m", "property": "electric field gradients and quadrupole couplings", "method": {"name": "r²SCAN", "program": "dft", "known_error": "These runs use's own PAW data, which differ from the ground state's."}, "notes": ["The gradients are for atoms at rest. Vzz is the tensor's principal value of largest size. A coupling is the size of eQVzz/h, for the isotope's tabulated quadrupole moment Q (Stone, IAEA, INDC(NDS)-0833, 2021). A site's number counts its element's sites in the structure's order.", "Spin–orbit coupling is left out, which can move the gradients at and beside Ir. In our tests it moved some heavy elements' by next to nothing, and Bi's in Bi₂Se₃ by over half."], "caution": "Some of these results are doubtful; see the notes after them.", "structure": {"cell": {"a": 4.43, "b": 5.735, "c": 6.666, "beta": 99.53}, "sites": [["Ir", "1a", 0, 0, 0], ["Ir", "2m", 0.3675, 0, 0.6861], ["Ir", "2n", 0.3074, 0.5, 0.6736], ["Cu", "1b", 0, 0.5, 0], ["Ga", "2j", 0.5, 0.2561, 0], ["Ga", "4o", 0.1669, 0.243, 0.342]], "relaxed_in": "r²SCAN", "starting_structure": "a calculated one from the Alexandria database"}, "values": {"sites": {"Ir1": {"Vzz_1e21_V_per_m2": -17.2, "asymmetry": 0.01, "Vzz_axis": "towards a neighbouring Ir", "isotope": "191Ir", "quadrupole_coupling_size_MHz": 339, "highest_NQR_line_MHz": 170}, "Ir2": {"Vzz_1e21_V_per_m2": 11.6, "asymmetry": 0.12, "Vzz_axis": "at 51° to its shortest bond (to Ga)", "isotope": "191Ir", "quadrupole_coupling_size_MHz": 228, "highest_NQR_line_MHz": 114}, "Ir3": {"Vzz_1e21_V_per_m2": -13.9, "asymmetry": 0.23, "Vzz_axis": "along b", "isotope": "191Ir", "quadrupole_coupling_size_MHz": 275, "highest_NQR_line_MHz": 139}, "Cu": {"Vzz_1e21_V_per_m2": 4.42, "asymmetry": 0.51, "isotope": "63Cu", "quadrupole_coupling_size_MHz": 23.5, "highest_NQR_line_MHz": 12.3}, "Ga1": {"Vzz_1e21_V_per_m2": -6.08, "asymmetry": 0.7, "isotope": "69Ga", "quadrupole_coupling_size_MHz": 25.2, "highest_NQR_line_MHz": 13.6}, "Ga2": {"Vzz_1e21_V_per_m2": 6.57, "asymmetry": 0.9, "isotope": "69Ga", "quadrupole_coupling_size_MHz": 27.2, "highest_NQR_line_MHz": 15.3}}}, "ground_state": {"method": "r²SCAN", "program": "dft", "energy_above_hull_meV_per_atom": 75, "magnetic_order": "none"}, "notes_on_the_results": {"notes": ["By Löwdin's projections in the DFT code, Ir1's d orbitals hold 8.20 electrons, and dxy + dx²−y² − (dxz + dyz)/2 − dz² is +0.06, with z along the axis of Vzz; Ir2's d orbitals hold 8.15 electrons, and dxy + dx²−y² − (dxz + dyz)/2 − dz² is −0.11, with z along the axis of Vzz; Ir3's d orbitals hold 8.16 electrons, and dxy + dx²−y² − (dxz + dyz)/2 − dz² is +0.05, with z along the axis of Vzz. These counts move charge from anions to cations, so they compare only between sites with like neighbours, and to about 0.03 electron. A positive imbalance makes Vzz more positive, but uneven p orbitals, which aren't counted, often outweigh it.", "The gradient at Ir1, Ir2 and Ir3 is less sure than the known error says.", "At Cu, Ga1 and Ga2, a coarser mesh of k-points may change the gradient by up to a quarter, or by 0.04 × 10²¹ V/m² where it is small.", "Where the asymmetry is near 1, Vzz's sign and axis say little."]}, "run_times": {"this_property": ["r²SCAN single point with electric field gradients (12 atoms, 1,120 k-points): 24 s on 16 vCPUs (Intel Xeon).", "r²SCAN single point with electric field gradients on a coarser k-mesh as a check (12 atoms, 528 k-points): 96 s on 4 vCPUs (Intel Xeon).", "r²SCAN single point (12 atoms, 528 k-points): 20 s on 16 vCPUs (AMD EPYC).", "Together these used 18 vCPU-minutes."]}}